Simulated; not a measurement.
{"step": "SiH4* → SiH3* + H*", "covered_by": "Si*, 14 in the cell, or 14.4 a nm²", "face": "CsCl-type RuSi(110)", "about": "Part of a network of reactions for the thermal atomic layer deposition of RuSi on itself. The slab was cut from the crystal at rev-vdW-DF2's lattice (a = 2.931 Å), and is 6.3 Å thick, with its lowest 50% of atoms held and Ru and Si outermost. In rev-vdW-DF2 it had the lowest surface energy of 8 endings of 5 low-index faces that aren't polar, each in its smallest cell, at chemical potentials midway between those of the film's equilibria with its two neighbouring solids. In rev-vdW-DF2's tests of this slab with Cl, CO and an adatom, a finer k-mesh than the energies' moved an energy of adsorption by up to 0.03 eV (1.5%), a wider cell (where the site was the same) by 0.02 eV (1.1%), and more held layers by 0.04 eV (2.2%), where the percentages are of those energies' mean size. The film is taken to be this form of the crystal, though it may grow in another, or be amorphous.", "method": "Plane-wave PAW DFT in our DFT code. rev-vdW-DF2 made the structures and vibrations, from starts that learned potentials proposed, and r²SCAN+rVV10, optB88-vdW and RPBE are single points on those structures. optB88-vdW is close kin to rev-vdW-DF2, so their agreement shows little. RPBE has no dispersion, so it binds large fragments too weakly, to the slab and to each other. A star marks what is adsorbed. Energies are electronic, with no zero-point energy unless they say so. PET-MAD ran with D3 dispersion. The slab is Ru32Si32, with its lowest 32 atoms held, in a cell of 0.97 nm² by 27.5 Å, with a dipole correction. Its k-mesh is 2×2 shifted for structures and 3×3 for energies, which are extrapolated from a Gaussian smearing of 0.2 eV. Each energy had a search for lower electronic states. rev-vdW-DF2's also tested for a magnet, and the other methods have spin only where it found one. In a bond or a structure the slab's atoms are marked (s) and the layer's (l), and z is from the slab's highest atom under the layer alone. Atoms count as bonded within 1.22 times the sum of their covalent radii plus 0.1 Å, and hollows of different stacking aren't told apart. Wavenumbers are with the slab held still, so by the reduced mass the stretch of a bond to one of its atoms is too low, by up to about half where that atom is much the lighter. The layer is held still too, so the stretch of a heavy atom's bond to one of its light atoms can be several times too low. The layer serves as the surface. Its atoms stay near their places in the lowest arrangement found in which all touch the slab, and none of the slab's moves by over about 1.8 Å. Each energy is taken against that layer alone. Whatever the equation names is added to the whole layer. Whether such a layer would form, or last at a process's temperature, isn't tested here. Each reactant and product is at its lowest found, in a cell of its own with the whole layer. But SiH4* was sought by landing the free molecule, so a lower form may lie behind a barrier. A path may pass through such a form, and the values still count from the given one.", "the_layer_alone_in_rev-vdW-DF2": {"copies_by_their_bonds": {"Si to 1 Ru and 1 Si": 10, "Si to 2 Ru and 1 Si": 4}, "contacts_of_bonding_length_between_copies": {"Si–Si": 22}}, "search": "The learned potential PET-MAD began 18 scans and 40 guesses with the bonds half made, and refined the lowest. DFT tried 2 of its lowest paths, and a lower one may exist. Moves between sites are taken to be faster than the step.", "known_errors": ["Against 15 barriers of small molecules on Ru, Rh, Ir and NiAl, derived from measurements (three are those of functionals that match molecular beams, one of them RPBE), the mean absolute error was 0.41 eV (46% of the mean size) in rev-vdW-DF2, 0.50 (55%) in r²SCAN+rVV10, 0.35 (39%) in optB88-vdW and 0.16 (18%) in RPBE. On average rev-vdW-DF2 put the 7 from the gas 0.56 eV (77%) too low, the 5 splittings on the surface 0.29 eV (31%) too low and the 3 recombinations 0.28 eV (22%) too high. In rev-vdW-DF2, 29 differences between them of over 0.2 eV (0.87 on average) were 58% off, and 86% had the right sign. So rev-vdW-DF2 missed our pass mark (0.2 eV and 25%, with differences under 50% off and 85% right in sign). RPBE met it. Trends between faces are barely tested. No measured case had a halogen, a precursor or a large ligand, or was on Mo or a silicide.", "That check is of clean faces. Among spectators only two values were checked, water's binding among O on Ru and CO's barrier to burning among O on Rh (with 0.44 of a layer, against the measured 0.5), and the mean absolute error was 0.18 eV (20% of the mean size) in rev-vdW-DF2, 0.33 (37%) in r²SCAN+rVV10, 0.18 (21%) in optB88-vdW and 0.27 (30%) in RPBE. These are too few for a pass.", "A lower arrangement may exist. A fragment that is no step's reactant has seldom had such a start.", "Of 161 random states and tops on covered faces, a search twice as long from another seed found one lower by over 0.1 eV for 29 (18%), by 1.12 eV at most, and only a higher one for 25. It found one for 1 of the 2 that had none.", "In 14 random cases with no spin in the narrower cells, VASP's r²SCAN+rVV10 gave the saddles' heights over their two ends within 0.008 eV of this program's on average (1.0% of their mean size), and 0.04 eV at worst."], "outcome": "The top is a saddle that was converged on DFT's forces, with a negative curvature along its mode. DFT relaxations from its two sides gave the structures before and after it. Those could stop at 0.05 eV/Å, so either may be a shelf and no true minimum.", "top_above_the_reactants_eV": {"covered": {"rev-vdW-DF2": 0.87, "r²SCAN+rVV10": 0.93, "optB88-vdW": 0.92, "RPBE": 1.02, "range": "0.15 eV, 16% of their mean size (0.06 eV without RPBE)"}, "clean": {"rev-vdW-DF2": 0.35, "r²SCAN+rVV10": 0.44, "optB88-vdW": 0.36, "RPBE": 0.41}}, "top_above_the_free_molecule_eV": {"covered": {"rev-vdW-DF2": 0.65, "r²SCAN+rVV10": 0.72, "optB88-vdW": 0.65, "RPBE": 1.11, "range": "0.46 eV, 59% of their mean size (0.07 eV without RPBE)", "signs": "agree"}, "clean": {"rev-vdW-DF2": -1.21, "r²SCAN+rVV10": -1.34, "optB88-vdW": -1.01, "RPBE": -0.53}}, "top_above_the_products_eV": {"covered": {"rev-vdW-DF2": 1.34, "r²SCAN+rVV10": 1.35, "optB88-vdW": 1.48, "RPBE": 1.52, "range": "0.18 eV, 13% of their mean size (0.14 eV without RPBE)"}, "clean": {"rev-vdW-DF2": 0.35, "r²SCAN+rVV10": 0.4, "optB88-vdW": 0.38, "RPBE": 0.38}}, "reaction_energy_eV": {"covered": {"rev-vdW-DF2": -0.46, "r²SCAN+rVV10": -0.42, "optB88-vdW": -0.56, "RPBE": -0.5, "range": "0.14 eV, 29% of their mean size (0.14 eV without RPBE)", "signs": "agree"}, "clean": {"rev-vdW-DF2": 0.0, "r²SCAN+rVV10": 0.05, "optB88-vdW": -0.03, "RPBE": 0.03}}, "rise_of_the_top_from_the_clean_face_eV": {"rev-vdW-DF2": 1.87, "r²SCAN+rVV10": 2.06, "optB88-vdW": 1.66, "RPBE": 1.65, "range": "0.41 eV, 23% of their mean size (0.40 eV without RPBE)", "signs": "agree"}, "rates": {"about": "By transition-state theory, at kT/h over the highest in free energy of the top and the two sides, with no tunnelling, diffusion or count of equivalent paths. Where two fragments meet, a constant is per site, and is to be multiplied by both coverages. The adsorbate's atoms vibrate harmonically on a rigid slab, with imaginary modes and those under 50 cm⁻¹ raised to that, which understates the entropy of what is loosely bound. They leave out the layer's own vibrations and the entropy of its arrangements.", "°C": [200, 300, 400], "forward": {"rev-vdW-DF2_zero_point_change_to_the_top_eV": -0.08, "rev-vdW-DF2_prefactor_over_the_top_at_300_°C_per_s": "1.5e+11", "log10_rate_constant_per_s": {"rev-vdW-DF2": [2.8, 4.2, 5.3], "r²SCAN+rVV10": [2.2, 3.7, 4.8], "optB88-vdW": [2.2, 3.8, 4.9], "RPBE": [1.2, 3.0, 4.2], "range": [1.6, 1.2, 1.1], "range_without_RPBE": [0.6, 0.5, 0.5]}}, "backward": {"rev-vdW-DF2_zero_point_change_to_the_top_eV": -0.08, "rev-vdW-DF2_prefactor_over_the_top_at_300_°C_per_s": "2.2e+12", "log10_rate_constant_per_s": {"rev-vdW-DF2": [-1.1, 1.2, 2.9], "r²SCAN+rVV10": [-1.2, 1.2, 2.9], "optB88-vdW": [-2.7, 0.0, 1.8], "RPBE": [-3.1, -0.4, 1.6], "range": [2.0, 1.6, 1.3], "range_without_RPBE": [1.6, 1.2, 1.1]}}, "from_the_gas": {"about": "Of an ideal gas that is trapped at every collision, and then either leaves or takes this step, on 15 sites a nm².", "collisions_per_site_and_s_at_10_Pa": [14000.0, 13000.0, 12000.0], "log10_chance_per_collision": {"rev-vdW-DF2": [-9.1, -7.8, -6.9], "r²SCAN+rVV10": [-9.8, -8.4, -7.4], "optB88-vdW": [-9.0, -7.8, -6.9], "RPBE": [-14.0, -11.9, -10.4], "range": [5.0, 4.1, 3.5], "range_without_RPBE": [0.8, 0.6, 0.5]}}}, "in_rev-vdW-DF2": {"apart": {"SiH4*": "no bond to the slab", "H*": "H to 1 Si", "SiH3*": "Si to 1 Si"}, "along_the_path": {"before": {"eV_against_the_top_on_the_structures_mesh": -0.87, "parting_Si1–H2_Å": 1.49, "bonded": "no bond to the slab"}, "top": {"eV_against_the_top_on_the_structures_mesh": 0.0, "parting_Si1–H2_Å": 1.71, "bonded": "Si to 1 Si; H to 1 Si"}, "after": {"eV_against_the_top_on_the_structures_mesh": -1.13, "parting_Si1–H2_Å": 3.37, "bonded": "Si to 1 Si; H to 1 Si"}}, "at_the_top": {"bonds_to_the_slab_Å": {"Si1–Si(l)": [2.67], "H2–Si(l)": [1.78]}, "own_bonds_Å": {"Si1–H2": 1.71, "Si1–H3": 1.5, "Si1–H4": 1.51, "Si1–H5": 1.5}, "bader_charge_e": -0.24, "bader_charges_e": {"Si1": 2.2, "H2": -0.52, "H3": -0.64, "H4": -0.63, "H5": -0.64}, "work_function_eV": {"the_layer_alone": 4.31, "with_it": 4.5}, "wavenumbers_cm-1": "414i 64 132 178 288 396 543 776 832 881 959 1116 2033 2090 2131", "structure_Å": "Si1 0.00 0.00 4.82; H2 0.66 1.05 3.65; H3 1.33 -0.46 5.32; H4 -0.98 -1.11 5.14; H5 -0.51 1.17 5.62; Si(l) -0.51 -0.75 2.31; Si(l) 1.45 1.94 2.32"}}, "notes": ["SiH4* is bound differently on the clean face (Si to 2 Ru; H to 1 Ru (×2)), so the two faces' values are of unlike states.", "SiH4* is taken as it lands from the gas, with no full bond from its Si to the slab. A form with one may be much lower, and may be the one in which it lands on another face."], "doubts": ["Some of these results are doubtful; see the notes after them."], "notes_on_the_results": {"doubts": ["In rev-vdW-DF2 1 of 2 starts of SiH4* on the clean face didn't stay as they were. The lowest of those became SiH3* + H*, 0.78 eV above the given state, which may be short-lived.", "On PET-MAD 7 of 32 starts of SiH4* on the clean face broke up, so it may split as it lands. Its state is only the lowest that stayed whole.", "H* moves distant atoms of the slab or the layer by up to 1.03 Å, so its energy may include a change of the face itself.", "SiH3* moves distant atoms of the slab or the layer by up to 1.03 Å, so its energy may include a change of the face itself.", "The top moves distant atoms of the slab or the layer by up to 1.27 Å, so its energy may include a change of the face itself."]}, "run_times": ["a search for a fragment's layers with the learned potential PET-MAD (84 atoms): 1,604 s on 16 vCPUs (AMD EPYC).", "anneals by molecular dynamics, and relaxations with a learned potential, and not DFT (78 atoms): 102 s on one shared H100.", "relaxations with a learned potential, and not DFT (78 atoms): 2 s on one shared H100.", "rev-vdW-DF2 relaxation of a slab in our DFT code, 5 runs (78 atoms): 44 to 91 s each on 16 vCPUs (AMD EPYC).", "rev-vdW-DF2 single point on a slab in our DFT code, with a search for lower electronic states, 4 runs (78 to 83 atoms): 35 to 356 s each on 16 vCPUs (AMD EPYC, Intel Xeon).", "a search for a fragment's poses with the learned potential PET-MAD (83 atoms): 198 s on 16 vCPUs (Intel Xeon).", "a search for a step's saddles with the learned potential PET-MAD (83 atoms): 1,328 s on 16 vCPUs (Intel Xeon).", "rev-vdW-DF2 search for a saddle and its ends in our DFT code, with the learned potential PET-MAD choosing the steps (83 atoms): 1,834 s on 16 vCPUs (AMD EPYC).", "r²SCAN+rVV10 single point on a slab in our DFT code, with a search for lower electronic states, 2 runs (78 to 83 atoms): 130 to 134 s each on 16 vCPUs (AMD EPYC, Intel Xeon).", "optB88-vdW single point on a slab in our DFT code, with a search for lower electronic states, 2 runs (78 to 83 atoms): 30 to 79 s each on 16 vCPUs (AMD EPYC, Intel Xeon).", "RPBE single point on a slab in our DFT code, with a search for lower electronic states, 2 runs (78 to 83 atoms): 29 to 61 s each on 16 vCPUs (AMD EPYC, Intel Xeon).", "rev-vdW-DF2 force constants of an adsorbate by finite differences in our DFT code (83 atoms): 362 s on 16 vCPUs (Intel Xeon)."]}